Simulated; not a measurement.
{"material": "amorphous Fe₆₀Co₂₄P₁₆", "nominal_atomic_percent": {"Co": 24.0, "Fe": 60.0, "P": 16.0}, "how_its_cells_were_made": "The learned potential PET-OMat-S 1.0 cooled 4 melts of about 100 atoms (starting temperature 1600 to 1700 K) at 18 to 19 K/ps, with its pressure corrected to DFT's, to 45% of their starting temperature, and then to 300 K in a few ps. VASP, in r²SCAN at one k-point, with collinear spin from a ferromagnetic start, then relaxed each glass's atoms and volume at 0 K. So fast a quench leaves more disorder than a real glass has, and the composition may really crystallise or unmix.", "cell": "Number 3 of 4. One cell's values scatter about the glass's.", "atoms_in_the_cell": {"Co": 24, "Fe": 60, "P": 16}, "structure": {"method": "A learned potential's quench, relaxed in r²SCAN by VASP.", "cubic_cell_side_angstrom": 10.512, "positions_angstrom": {"Co": [[0.57, 6.44, 0.15], [5.89, 10.13, 6.13], [3.88, 9.25, 4.94], [9.37, 2.81, 2.2], [6.94, 8.13, 10.49], [10.29, 10.48, 4.75], [1.48, 8.59, 4.66], [4.11, 8.49, 10.44], [5.67, 10.12, 1.14], [6.73, 1.4, 4.45], [7.77, 10.38, 10.48], [4.69, 3.28, 6.76], [4.37, 4.13, 9.7], [0.25, 8.28, 8.71], [8.97, 4.88, 0.88], [8.42, 8.93, 8.56], [1.69, 5.96, 5.37], [10.07, 8.68, 3.21], [9.77, 0.3, 8.78], [7.28, 0.71, 8.38], [4.62, 6.23, 2.83], [9.08, 6.79, 7.61], [4.31, 1.39, 5.2], [5.55, 5.25, 7.78]], "Fe": [[4.76, 1.16, 7.96], [3.16, 5.65, 7.49], [9.83, 4.73, 8.88], [7.73, 8.84, 2.13], [0.53, 3.85, 4.33], [5.85, 9.3, 8.53], [8.9, 2.68, 7.46], [7.51, 8.54, 6.4], [8.88, 2.38, 4.67], [1.66, 6.99, 2.71], [1.39, 10.11, 2.68], [7.02, 4.82, 9.96], [5.32, 4.33, 1.57], [6.85, 7.07, 8.39], [2.44, 1.56, 7.17], [2.41, 9.96, 8.93], [0.83, 4.65, 1.94], [1.79, 4.34, 9.91], [8.57, 2.13, 10.12], [8.05, 9.86, 4.27], [3.49, 8.58, 2.52], [5.2, 6.21, 0.01], [2.34, 7.2, 9.24], [6.0, 7.85, 4.19], [2.35, 8.02, 6.92], [0.79, 10.06, 7.04], [3.22, 3.34, 1.28], [2.96, 6.02, 0.94], [5.72, 10.07, 3.47], [8.85, 4.86, 3.48], [7.4, 1.09, 2.07], [5.65, 2.12, 0.02], [2.67, 3.49, 5.57], [9.58, 4.96, 5.97], [0.66, 2.17, 8.89], [8.72, 0.25, 6.53], [0.29, 1.98, 6.12], [8.33, 7.23, 4.18], [0.97, 4.09, 7.17], [9.63, 6.85, 1.95], [1.67, 8.54, 0.69], [2.52, 2.29, 3.33], [8.82, 6.81, 10.0], [1.16, 2.0, 1.23], [7.02, 3.85, 5.74], [4.54, 5.5, 5.45], [7.04, 3.36, 3.28], [2.04, 0.52, 5.02], [9.63, 0.29, 1.98], [4.78, 3.51, 4.06], [2.98, 1.9, 9.77], [5.05, 7.7, 6.47], [6.57, 3.05, 8.4], [9.93, 8.28, 5.88], [2.75, 4.84, 3.38], [9.68, 8.94, 0.36], [7.16, 6.23, 1.85], [3.1, 0.34, 1.09], [4.95, 1.78, 2.42], [7.1, 6.23, 5.99]], "P": [[2.92, 3.46, 8.11], [0.32, 1.69, 3.48], [0.84, 0.14, 0.05], [3.49, 10.08, 6.84], [3.35, 7.2, 4.5], [7.33, 3.3, 1.15], [3.56, 0.21, 3.33], [5.49, 7.95, 1.7], [6.41, 5.41, 3.96], [6.55, 1.76, 6.54], [4.53, 0.13, 9.9], [0.78, 6.36, 7.48], [7.85, 4.91, 7.73], [4.52, 7.25, 8.61], [10.4, 3.44, 0.17], [10.47, 6.4, 4.14]]}}, "density": {"method": "The volume that VASP's r²SCAN gave after the learned potential's quench.", "known_error": "Against 31 measured amorphous metals it was 3% high on average, and its root-mean-square error in a change was 9%.", "g_per_cm3": 7.52}}